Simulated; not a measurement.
{"formula": "C2H10N2O8P2Zn2", "space_group": "C2/c", "property": "band gap", "method": {"name": "HSE06, without phonons or spin–orbit coupling, but for the values that name the coupling", "program": "dft"}, "values": {"band_gap_eV": 6.32, "gap_type": "direct", "valence_top_at": "Γ", "conduction_bottom_at": "Γ", "least_direct_gap_eV": 6.32, "band_gap_with_spin_orbit_eV": 6.32}, "structure": {"cell": {"a": 14.634, "b": 8.638, "c": 9.962, "beta": 131.78}, "sites": [["N", "8f", 0.1203, 0.208, 0.2845], ["H", "8f", 0.0735, 0.2213, 0.1474], ["H", "8f", 0.1171, 0.3127, 0.33], ["H", "8f", 0.0983, 0.0284, 0.7964], ["H", "8f", 0.1092, 0.0836, 0.455], ["H", "8f", 0.2108, 0.1843, 0.3479], ["Zn", "8f", 0.1421, 0.3965, -0.0011], ["C", "8f", 0.0689, 0.0786, 0.3154], ["P", "8f", 0.1223, 0.3219, 0.6837], ["O", "8f", 0.0121, 0.2637, 0.9369], ["O", "8f", 0.1449, 0.4476, 0.8121], ["O", "8f", 0.142, 0.3884, 0.5601], ["O", "8f", 0.207, 0.1826, 0.7824]], "relaxed_in": "r²SCAN+rVV10", "starting_structure": "a measured one from the Crystallography Open Database"}, "ground_state": {"method": "r²SCAN+rVV10", "program": "dft", "energy_above_hull_meV_per_atom": 47, "band_gap_eV": 4.9, "magnetic_order": "none"}, "notes_on_the_results": {"notes": ["Spin–orbit coupling doesn't change the gap in r²SCAN on this structure, and so is taken not to change HSE06's."], "on_the_method": {"known_error": "In our tests on 19 crystals other than halides to which it gave over 6 eV, HSE06 missed the measured gap, mostly an edge of absorption, by 0.65 eV on average, and was usually too narrow."}}, "run_times": {"this_property": ["HSE06 single point with band energies (52 atoms, 16 k-points, bands at 3 k-points): 49 s on 16 vCPUs (AMD EPYC).", "r²SCAN single point, 2 runs (52 atoms): 13 s (24 k-points) and 17 s (96 k-points) on 16 vCPUs.", "r²SCAN single point with band energies, 2 runs (52 atoms, 24 k-points): 9 s (bands at 5 k-points) and 24 s (bands at 73 k-points) on 16 vCPUs (AMD EPYC).", "r²SCAN+SOC single point with band energies (52 atoms, 24 k-points, with a search for the band edges over many further k-points): 32 s on 16 vCPUs (AMD EPYC).", "Together these used 38 vCPU-minutes.", "Of these, the runs added for a study of the band edges with spin–orbit coupling (methods run: r²SCAN, r²SCAN+SOC) used 25 vCPU-minutes.", "A calculation may also rest on runs that weren't added for it."]}}